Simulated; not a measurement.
{"formula": "Sr3LaMn2Ti2O12", "space_group": "P1", "property": "effective masses", "method": {"name": "r²SCAN+U without spin–orbit coupling or phonons, as the bare bands' conductivity masses, averaged over each edge's carriers at 300 K", "program": "The DFT code and BoltzTraP2 26.3.1"}, "notes": ["A carrier's mass is the harmonic mean over directions.", "The distance to the next band is the least at one k-point, among the states within 0.1 eV of the edge.", "The moments are held in their order, which a real crystal may have lost at 300 K. Another order, even of nearly the same energy, can halve or double a heavy mass.", "These masses can depend strongly on the U, and with the same U two codes differed by a quarter in one of our tests. Real carriers in such a crystal may hop as small polarons, which are left out.", "The remaining notes are on the crystal's structure and ground state.", "In our tests on oxides, the gap in r²SCAN with a U missed measured ones by 0.5 eV on average, and was about as often too wide as too narrow.", "r²SCAN+U can choose the wrong magnetic order, or give one to a crystal that really has none."], "caution": "Some of these results are doubtful; see the notes after them.", "structure": {"cell": {"a": 5.432, "b": 5.53, "c": 9.45, "alpha": 74.76, "beta": 73.45, "gamma": 60.73}, "sites": [["Sr", "1a", 0, 0, 0], ["Sr", "1a", 0.2491, 0.2543, 0.2511], ["Sr", "1a", 0.7498, 0.7519, 0.7455], ["La", "1a", 0.4994, 0.5058, 0.4966], ["Mn", "1a", 0.1235, 0.1271, 0.6229], ["Mn", "1a", 0.8724, 0.8827, 0.3745], ["Ti", "1a", 0.3743, 0.3755, 0.871], ["Ti", "1a", 0.6243, 0.6287, 0.1221], ["O", "1a", 0.014, 0.5139, 0.014], ["O", "1a", 0.0572, 0.9756, 0.4846], ["O", "1a", 0.2043, 0.2622, 0.7608], ["O", "1a", 0.2313, 0.7418, 0.2407], ["O", "1a", 0.2707, 0.7248, 0.7478], ["O", "1a", 0.5017, 0.9928, 0.9986], ["O", "1a", 0.5138, 0.0403, 0.5105], ["O", "1a", 0.5438, 0.477, 0.9903], ["O", "1a", 0.7013, 0.7793, 0.2677], ["O", "1a", 0.7381, 0.23, 0.7297], ["O", "1a", 0.749, 0.2656, 0.2568], ["O", "1a", 0.9784, 0.5251, 0.4941]], "relaxed_in": "r²SCAN+U (U = 1.7 eV on Mn and 1.4 eV on Ti)", "starting_structure": "a calculated one from the Materials Project"}, "values": {"electron_mass_mₑ": 3.5, "electron_masses_by_direction_mₑ": {"at 29° from [1−1−1]": 1.9, "at 19° from [111]": 3.8, "at 25° from [01−1]": 14}, "electron_density_of_states_mass_mₑ": 3.7, "effective_density_of_conduction_states_at_300_K_per_cm3": 1.8e+20, "distance_to_the_next_conduction_band_of_its_spin_eV": 0.5, "hole_mass_mₑ": 6.3, "hole_masses_by_direction_mₑ": {"at 8° from [1−10]": 2.8, "at 14° from c": 11, "at 25° from [11−1]": 42}, "hole_density_of_states_mass_mₑ": 6.4, "effective_density_of_valence_states_at_300_K_per_cm3": 4e+20, "distance_to_the_next_valence_band_of_its_spin_eV": 0.93}, "ground_state": {"method": "r²SCAN+U", "program": "dft", "energy_above_hull_meV_per_atom": 10, "magnetic_order": "antiferromagnetic"}, "notes_on_the_results": {"notes": ["The gap of these bands, 1.08 eV, is well under HSE06's, 2.18, but HSE06 can overstate the gaps of such compounds, so either may be the nearer.", "The magnetic cell is twice as large as the crystal's primitive cell. That folds the bands, so the next band can be the same one, brought from another wavevector.", "The remaining notes are on the crystal's structure and ground state.", "The crystal's relaxation began in space group Cm with 20 atoms in the primitive cell, and didn't keep that symmetry.", "The pattern of the opposed spins is in doubt, since the order that was lowest in rougher runs seems to lack a change of structure by which the ground state gained."], "on_the_method": {"known_error": "We have no test on magnets or on bands as narrow as its electrons' and holes', whose masses depend strongly on the functional and the U, and whose real carriers often hop as small polarons."}}, "run_times": {"this_property": ["r²SCAN+U single point with band energies, 5 runs (40 atoms, 96 k-points, spin-polarised): from 2.4 min (bands at 68 k-points) to 8.2 min (bands at 320 k-points) on 16 vCPUs (AMD EPYC), summing to 30 min.", "BoltzTraP2, band interpolation and Boltzmann transport (40 atoms, 4 bands, 550 irreducible k-points): 9 s on 4 vCPUs (AMD EPYC).", "Together these used 8.1 vCPU-hours."]}}